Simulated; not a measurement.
{"material": "amorphous Si₂₁Te₇₉", "family": "selector and phase-change alloys", "design": {"base": "Te", "second": "Si", "second_percent": 21, "third": null, "third_percent": 0, "fourth": null, "fourth_percent": 0}, "nominal_atomic_percent": {"Si": 21.0, "Te": 79.0}, "method": "One cell of this glass, which learned potentials quenched from the melt and DFT then relaxed. One cell's values scatter about the glass's. The melts were cooled under a load, which was chosen to bring six trial glasses near their measured densities. So fast a quench leaves more disorder than a real glass has, and the composition may really crystallise or unmix. VASP then calculated the cells in r²SCAN+rVV10 at one k-point, without spin. A cell counts as relaxed if no force is over 0.15 eV/Å. A learned potential proposes how the ions follow a strain or a field, and directions in which it slides are pinned. That can leave one cell's modulus a fifth too high. The moduli are Voigt's averages, an upper bound. Neighbours are counted within 0.4 Å of the sum of their covalent radii but not across four-membered rings, and their means are over the atoms. The mean bond length averages each kind of bond's median. The formation energy is from the elements' crystals and molecules, whose runs had their own cutoff and k-meshes, with no correction. The electrons' responses are plain r²SCAN's. The spectrum is of independent electrons on a finer mesh, with the empty bands raised by HSE06's shift. Tauc's line is fitted where α is 100,000 to 400,000 per cm. The index is at 1550 nm, from that spectrum alone. The index leaves out the defects' absorption, below the Tauc gap or under 0.25 eV in r²SCAN. A nearly gapless cell's index can be a fifth from the others'.", "check_against_measurements": {"summary": "Against measurements on chalcogenide films and glasses, this method's mean error, and its root-mean-square error in a change, were: density 3% low and 4% (32 cases, and 1 with no value); Young's modulus 14% low and 20% (32 cases); index 7% high and 11% (18 cases); dielectric constant κ 4% high and 24% (8 cases, and 2 with no value); Tauc gap 22% low and 29% (27 cases). Over amorphous materials of all sorts, they were 1% high and 2% for 50 bond lengths, and 1% high and 13% for 53 coordination numbers. Between like materials the Tauc gap did no better than predicting no change. There were too few cases to judge dielectric constant κ. No formation energy or thermal conductivity was compared.", "properties": {"density": {"bar": "met", "least_change_taken_as_resolved": "10%"}, "Young's modulus": {"bar": "missed, with an error in a change of 20%, against a bar of 13% and 44% for predicting no change", "least_change_taken_as_resolved": "22%"}, "refractive index": {"bar": "missed, with an error in a change of 11%, against a bar of 3.5% and 22% for predicting no change", "least_change_taken_as_resolved": "13%"}, "mean bond length": {"bar": "missed, with an error in a change of 2.7% among films, against a bar of 2% and 22% for predicting no change", "least_change_taken_as_resolved": "4%"}, "mean coordination number": {"bar": "missed, with an error in a change of 13% (15% among films), against a bar of 10% and 69% for predicting no change", "least_change_taken_as_resolved": "17%"}}, "failed": {"Tauc gap, between like materials": "an error in a change of 29%, against a bar of 9% and 24% for predicting no change"}}, "atoms_in_the_cell": {"Si": 21, "Te": 79}, "density_g_per_cm3": 4.874, "youngs_modulus_gpa": 17.009, "mean_coordination": 2.44, "mean_bond_length_angstrom": 2.626, "formation_energy_ev_per_atom": 0.043, "static_dielectric_constant": 17.855, "refractive_index": 3.485, "tauc_gap_ev": 0.872, "bulk_modulus_gpa": 12.948, "shear_modulus_gpa": 6.638, "electronic_dielectric_constant": 11.152, "hse06_gap_between_levels_at_gamma_ev": 1.141, "failures": [], "structure_from_the_learned_potential": {"cubic_cell_side_angstrom": 15.312, "positions_angstrom": {"Si": [[15.012, 11.571, 12.566], [6.892, 5.525, 13.953], [5.005, 14.671, 8.05], [11.551, 4.279, 3.53], [13.881, 2.709, 2.522], [10.305, 11.657, 2.36], [0.739, 15.009, 2.765], [3.909, 5.539, 8.409], [9.568, 6.517, 12.596], [5.429, 12.95, 10.696], [1.945, 1.679, 0.188], [4.597, 3.938, 15.149], [14.694, 14.589, 11.4], [0.266, 9.554, 0.108], [7.973, 12.008, 14.621], [1.225, 8.412, 13.623], [11.019, 8.44, 9.622], [3.393, 9.157, 1.161], [5.561, 2.848, 6.827], [13.164, 6.766, 12.052], [9.164, 14.889, 0.745]], "Te": [[4.546, 3.993, 4.839], [9.071, 1.365, 2.483], [8.457, 6.271, 5.343], [0.995, 13.705, 13.134], [8.45, 8.268, 3.438], [10.012, 13.979, 5.866], [9.655, 3.143, 7.035], [6.274, 10.595, 10.566], [3.78, 1.533, 8.065], [14.11, 13.54, 6.854], [12.22, 10.305, 3.298], [10.658, 8.587, 7.163], [1.379, 9.896, 11.622], [9.869, 6.212, 10.104], [0.478, 0.848, 5.016], [9.048, 4.492, 3.306], [2.478, 7.898, 3.154], [11.334, 13.66, 1.195], [14.58, 3.003, 12.605], [2.49, 5.564, 10.469], [9.07, 4.285, 13.65], [5.785, 10.98, 13.789], [15.127, 7.903, 1.925], [0.667, 0.3, 9.487], [6.817, 10.81, 7.834], [12.608, 5.985, 5.039], [12.939, 0.788, 12.383], [12.144, 1.886, 4.145], [10.019, 12.367, 8.555], [11.46, 7.768, 13.642], [12.8, 13.525, 4.414], [13.442, 12.475, 10.814], [15.211, 12.68, 2.994], [14.733, 9.452, 6.301], [7.506, 1.433, 6.152], [12.698, 4.514, 1.269], [6.98, 8.076, 7.924], [6.038, 5.633, 1.017], [0.15, 5.428, 8.775], [11.09, 7.873, 2.461], [1.142, 10.945, 7.861], [5.652, 1.648, 15.188], [5.648, 14.014, 5.692], [6.253, 4.604, 8.565], [12.164, 10.951, 7.457], [9.312, 10.198, 0.498], [9.159, 0.424, 13.691], [9.973, 10.374, 10.829], [5.61, 10.031, 1.878], [12.428, 4.458, 11.308], [15.274, 6.229, 13.319], [3.179, 10.703, 5.984], [2.441, 4.334, 6.67], [4.942, 13.528, 13.108], [14.09, 2.076, 8.336], [10.14, 1.929, 9.414], [3.34, 13.249, 9.313], [0.573, 3.374, 3.873], [12.468, 4.747, 7.494], [3.018, 15.224, 1.69], [13.575, 10.694, 14.475], [13.5, 8.388, 10.146], [6.294, 1.504, 2.573], [4.171, 7.901, 7.554], [7.435, 7.808, 13.029], [8.648, 12.167, 4.234], [3.499, 7.663, 14.417], [5.295, 8.711, 4.297], [5.005, 4.366, 12.693], [12.112, 0.06, 8.237], [2.322, 4.089, 0.883], [3.132, 13.184, 4.835], [0.844, 7.035, 6.526], [7.053, 13.572, 1.024], [14.739, 0.931, 0.842], [2.081, 11.227, 0.604], [7.027, 14.553, 9.561], [9.359, 13.116, 12.792], [2.309, 1.502, 13.091]]}}, "structure_relaxed_by_dft": {"cubic_cell_side_angstrom": 15.376, "positions_angstrom": {"Si": [[14.928, 11.532, 12.406], [6.964, 5.507, 14.195], [5.024, 14.906, 8.074], [11.814, 4.39, 3.266], [14.271, 2.718, 2.31], [10.435, 11.703, 2.074], [0.858, 14.904, 2.703], [3.923, 5.673, 8.557], [9.689, 6.46, 12.972], [5.08, 13.459, 10.988], [2.077, 1.381, 15.367], [4.628, 3.806, 15.152], [14.453, 14.616, 11.443], [0.324, 9.674, 0.003], [7.913, 12.179, 14.627], [1.232, 8.486, 13.594], [10.956, 8.263, 9.929], [3.364, 9.017, 1.255], [5.555, 3.045, 6.756], [13.253, 6.778, 12.233], [9.222, 15.002, 0.781]], "Te": [[4.663, 4.46, 4.865], [9.224, 1.527, 2.402], [8.42, 5.999, 5.019], [0.866, 13.616, 12.915], [9.016, 8.763, 4.432], [10.233, 13.803, 5.921], [9.663, 3.499, 7.109], [5.967, 11.088, 11.134], [3.655, 1.575, 7.585], [14.61, 13.852, 7.047], [12.423, 10.246, 2.634], [10.526, 8.151, 7.459], [1.288, 9.873, 11.498], [10.001, 5.96, 10.499], [0.565, 0.828, 4.863], [9.358, 4.945, 2.669], [2.179, 7.933, 3.219], [11.431, 13.788, 1.095], [14.583, 2.863, 12.911], [2.404, 5.587, 10.553], [9.197, 4.295, 14.159], [5.702, 11.133, 13.885], [15.124, 7.943, 1.723], [0.47, 0.309, 9.633], [6.897, 10.912, 7.484], [12.638, 6.11, 4.935], [12.824, 0.761, 12.611], [12.469, 2.006, 3.951], [9.388, 11.831, 8.727], [11.602, 7.79, 13.896], [13.224, 13.24, 4.682], [13.226, 12.493, 10.79], [0.123, 12.547, 3.095], [14.334, 9.72, 5.994], [7.588, 1.712, 6.132], [13.055, 4.505, 1.024], [7.282, 8.111, 7.939], [5.857, 5.575, 1.097], [0.13, 5.601, 8.765], [10.817, 7.956, 2.415], [0.469, 11.381, 7.579], [5.734, 1.57, 0.129], [6.109, 13.963, 5.962], [6.222, 4.612, 8.66], [11.579, 10.721, 7.239], [9.193, 10.3, 0.346], [9.078, 0.517, 13.796], [9.599, 10.093, 11.005], [5.686, 9.526, 2.166], [12.555, 4.435, 11.517], [0.065, 6.249, 13.318], [3.797, 10.495, 6.177], [2.445, 4.836, 6.596], [4.486, 14.058, 13.404], [13.959, 1.927, 8.255], [10.1, 2.006, 9.392], [3.36, 13.313, 9.125], [1.034, 3.221, 3.555], [12.664, 4.712, 7.321], [3.188, 15.261, 1.723], [13.665, 10.814, 14.482], [13.425, 8.452, 10.331], [6.49, 1.754, 2.812], [4.417, 8.154, 8.357], [7.559, 7.771, 13.267], [8.932, 12.027, 4.123], [3.439, 7.603, 14.49], [5.054, 8.436, 4.602], [5.236, 4.348, 12.76], [11.81, 0.093, 8.362], [2.133, 3.915, 0.17], [3.813, 12.909, 4.825], [0.645, 7.481, 6.685], [7.106, 13.668, 1.101], [14.95, 0.714, 0.703], [2.255, 11.2, 0.605], [6.728, 15.078, 9.941], [9.284, 13.323, 12.807], [2.915, 1.124, 12.988]]}}, "run_times": ["melt and quench on a learned NEP in LAMMPS, and an anneal on PET-MAD-S 1.6, 6 runs (100 atoms): 992 to 1,423 s each on 4 vCPUs (AMD EPYC, Intel Xeon).", "r²SCAN+rVV10 relaxation in VASP, 6 runs (100 atoms): 396 to 2,559 s each on 16 vCPUs (AMD EPYC, Intel Xeon).", "r²SCAN response to a field in VASP, 2 runs (100 atoms): 2,568 to 2,966 s each on 16 vCPUs (AMD EPYC, Intel Xeon).", "r²SCAN+rVV10 force constants in VASP, 2 runs (100 atoms): 705 to 1,020 s each on 16 vCPUs (AMD EPYC, Intel Xeon).", "r²SCAN+rVV10 elastic constants in VASP, 6 runs (100 atoms): 931 to 1,253 s each on 16 vCPUs (AMD EPYC, Intel Xeon).", "HSE06 levels in VASP, 4 runs (100 atoms): 154 to 208 s each on 16 vCPUs (AMD EPYC).", "r²SCAN optical spectrum in VASP, 4 runs (100 atoms): 598 to 1,017 s each on 16 vCPUs (AMD EPYC, Intel Xeon).", "r²SCAN response to a field in VASP, with no result, 2 runs: 98 to 6,833 s each on 16 vCPUs (AMD EPYC)."]}